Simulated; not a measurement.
{"material": "amorphous Y₀.₈Nb₀.₂O₁.₇ on GaN", "family": "amorphous insulators on GaN and silicon carbide", "design": {"channel": "GaN", "host": "Y", "guest": "Nb", "share": 0.2, "nitrogen": 0}, "what": "one periodic stack of amorphous Y₀.₈Nb₀.₂O₁.₇ and GaN(0001), with two interfaces", "formula": "Ga120Nb8Y32H18N120O77", "method": "Quenched from the melt with the learned potential PET-MAD, and partly relaxed in r²SCAN with the channel's inner planes held. The barriers use this stack's line-up, HSE06 edges for the channel, and dielectric-dependent PBE0 edges for the vibrating glass. The channel is two mirrored halves, whose backs are capped with hydrogen and face each other across a gap.", "check_against_measurements": {"summary": "Barriers for holes were compared with 18 photoemission values from three groups, mostly of simple oxides on GaN. A change of insulator within one group's values was 0.63 eV off, against 1.03 eV for predicting no change, but among the metal oxides alone it was hardly better than predicting no change. Barriers for electrons failed the same check (1.6 eV off, no better than no change), and oxynitrides, the interface's own dipole and the other properties are unchecked.", "properties": {"barrier for holes": {"bar": "missed, with an error in a change of 0.63 eV, where 0.5 was allowed and predicting no change gives 1.03", "least_change_taken_as_resolved": "0.65 eV"}}, "failed": {"barrier for electrons": "an error in a change of 1.63 eV, against a bar of 0.50 and 1.60 for predicting no change"}}, "known_limit": "Against 12 measured cases on GaN and SiC, ten of this method's conduction edges were within about 0.8 eV, as often high as low. MgO's was about 3 eV too low, and that of an oxide of Al and Ti 1.5 eV too high. So a change in the barrier for electrons between insulators was no better than predicting none.", "caveats": ["By our own rule, a cell is partly crystallised if its cations' strongest Bragg peak is over half a perfect crystal's. Glassy ones have 0.15 to 0.4 of it, and some lie between.", "The hybrid's gaps of these glasses can miss those of real films by about 2 eV either way. Silica's is 9.9 eV against a measured 8.9 (Afanas'ev and Stesmans, 2000), and MgO's barriers on GaN are 2.3 eV for holes and 0.1 for electrons, against a measured 1.2 and 2.8 (Supardan and colleagues, 2019)."], "quench_ps": 13.8, "partly_crystallised": false, "strongest_bragg_peak_of_the_cations": 0.212, "barriers_ev": {"electrons": 1.005, "holes": 1.443}, "r2scan_gap_at_one_k_point_ev": 2.429, "largest_force_left_ev_angstrom": 0.101, "structure_from_learned_potential": {"lattice_angstrom": [[9.567, 5.524, 0.0], [-9.567, 5.524, 0.0], [0.0, 0.0, 45.83]], "sites_fractional": [["Ga", 0.0143, 0.5094, 0.6145], ["Ga", 0.1663, 0.841, 0.6125], ["Ga", 0.0037, 0.0035, 0.6109], ["Ga", 0.1765, 0.3397, 0.6126], ["Ga", 0.3444, 0.673, 0.6133], ["Ga", 0.3375, 0.1713, 0.6131], ["Ga", 0.5078, 0.5058, 0.6117], ["Ga", 0.6758, 0.8459, 0.6092], ["Ga", 0.5033, 0.0029, 0.612], ["Ga", 0.6665, 0.329, 0.6132], ["Ga", 0.8381, 0.6708, 0.6112], ["Ga", 0.848, 0.1771, 0.6118], ["N", 0.1758, 0.6762, 0.5995], ["N", 0.3367, 0.0047, 0.5989], ["N", 0.1722, 0.1696, 0.5984], ["N", 0.3407, 0.5062, 0.5981], ["N", 0.504, 0.8391, 0.5973], ["N", 0.5048, 0.3361, 0.5985], ["N", 0.6735, 0.6739, 0.5978], ["N", 0.8438, 0.0106, 0.5965], ["N", 0.6739, 0.1681, 0.5986], ["N", 0.8378, 0.4996, 0.6004], ["N", 0.0014, 0.8367, 0.597], ["N", 0.0122, 0.3449, 0.5984], ["Ga", 0.1678, 0.6677, 0.5564], ["Ga", 0.3337, 0.0006, 0.5559], ["Ga", 0.1677, 0.1671, 0.5557], ["Ga", 0.334, 0.5011, 0.5558], ["Ga", 0.4994, 0.8337, 0.5552], ["Ga", 0.5005, 0.3334, 0.5558], ["Ga", 0.6673, 0.6672, 0.5553], ["Ga", 0.8349, 0.0017, 0.5547], ["Ga", 0.6678, 0.1668, 0.5558], ["Ga", 0.8342, 0.4993, 0.5565], ["Ga", 0.0002, 0.8339, 0.555], ["Ga", 0.002, 0.3353, 0.5559], ["N", 0.0, 0.5, 0.5416], ["N", 0.1667, 0.8333, 0.5416], ["N", 0.0, 0.0, 0.5416], ["N", 0.1667, 0.3333, 0.5416], ["N", 0.3333, 0.6667, 0.5416], ["N", 0.3333, 0.1667, 0.5416], ["N", 0.5, 0.5, 0.5416], ["N", 0.6667, 0.8333, 0.5416], ["N", 0.5, 0.0, 0.5416], ["N", 0.6667, 0.3333, 0.5416], ["N", 0.8333, 0.6667, 0.5416], ["N", 0.8333, 0.1667, 0.5416], ["Ga", 0.0, 0.5, 0.4989], ["Ga", 0.1667, 0.8333, 0.4989], ["Ga", 0.0, 0.0, 0.4989], ["Ga", 0.1667, 0.3333, 0.4989], ["Ga", 0.3333, 0.6667, 0.4989], ["Ga", 0.3333, 0.1667, 0.4989], ["Ga", 0.5, 0.5, 0.4989], ["Ga", 0.6667, 0.8333, 0.4989], ["Ga", 0.5, 0.0, 0.4989], ["Ga", 0.6667, 0.3333, 0.4989], ["Ga", 0.8333, 0.6667, 0.4989], ["Ga", 0.8333, 0.1667, 0.4989], ["N", 0.1667, 0.6667, 0.4849], ["N", 0.3333, 1.0, 0.4849], ["N", 0.1667, 0.1667, 0.4849], ["N", 0.3333, 0.5, 0.4849], ["N", 0.5, 0.8333, 0.4849], ["N", 0.5, 0.3333, 0.4849], ["N", 0.6667, 0.6667, 0.4849], ["N", 0.8333, 1.0, 0.4849], ["N", 0.6667, 0.1667, 0.4849], ["N", 0.8333, 0.5, 0.4849], ["N", 0.0, 0.8333, 0.4849], ["N", 1.0, 0.3333, 0.4849], ["Ga", 0.1667, 0.6667, 0.4422], ["Ga", 0.3333, 1.0, 0.4422], ["Ga", 0.1667, 0.1667, 0.4422], ["Ga", 0.3333, 0.5, 0.4422], ["Ga", 0.5, 0.8333, 0.4422], ["Ga", 0.5, 0.3333, 0.4422], ["Ga", 0.6667, 0.6667, 0.4422], ["Ga", 0.8333, 1.0, 0.4422], ["Ga", 0.6667, 0.1667, 0.4422], ["Ga", 0.8333, 0.5, 0.4422], ["Ga", 0.0, 0.8333, 0.4422], ["Ga", 1.0, 0.3333, 0.4422], ["N", 0.0, 0.5, 0.4282], ["N", 0.1667, 0.8333, 0.4282], ["N", 0.0, 0.0, 0.4282], ["N", 0.1667, 0.3333, 0.4282], ["N", 0.3333, 0.6667, 0.4282], ["N", 0.3333, 0.1667, 0.4282], ["N", 0.5, 0.5, 0.4282], ["N", 0.6667, 0.8333, 0.4282], ["N", 0.5, 0.0, 0.4282], ["N", 0.6667, 0.3333, 0.4282], ["N", 0.8333, 0.6667, 0.4282], ["N", 0.8333, 0.1667, 0.4282], ["Ga", 0.0, 0.5, 0.3855], ["Ga", 0.1667, 0.8333, 0.3855], ["Ga", 0.0, 0.0, 0.3855], ["Ga", 0.1667, 0.3333, 0.3855], ["Ga", 0.3333, 0.6667, 0.3855], ["Ga", 0.3333, 0.1667, 0.3855], ["Ga", 0.5, 0.5, 0.3855], ["Ga", 0.6667, 0.8333, 0.3855], ["Ga", 0.5, 0.0, 0.3855], ["Ga", 0.6667, 0.3333, 0.3855], ["Ga", 0.8333, 0.6667, 0.3855], ["Ga", 0.8333, 0.1667, 0.3855], ["N", 0.1667, 0.6667, 0.3716], ["N", 0.3333, 1.0, 0.3716], ["N", 0.1667, 0.1667, 0.3716], ["N", 0.3333, 0.5, 0.3716], ["N", 0.5, 0.8333, 0.3716], ["N", 0.5, 0.3333, 0.3716], ["N", 0.6667, 0.6667, 0.3716], ["N", 0.8333, 1.0, 0.3716], ["N", 0.6667, 0.1667, 0.3716], ["N", 0.8333, 0.5, 0.3716], ["N", 0.0, 0.8333, 0.3716], ["N", 1.0, 0.3333, 0.3716], ["H", 0.3333, 1.0, 0.3493], ["H", 0.1667, 0.1667, 0.3493], ["H", 0.3333, 0.5, 0.3493], ["H", 0.5, 0.8333, 0.3493], ["H", 0.6667, 0.6667, 0.3493], ["H", 0.6667, 0.1667, 0.3493], ["H", 0.8333, 0.5, 0.3493], ["H", 0.0, 0.8333, 0.3493], ["H", 1.0, 0.3333, 0.3493], ["Ga", 0.9976, 0.497, 0.0017], ["Ga", 0.1575, 0.8273, 0.9973], ["Ga", 0.9943, 0.9988, 0.0008], ["Ga", 0.1644, 0.3342, 0.0013], ["Ga", 0.3288, 0.6688, 0.0004], ["Ga", 0.3291, 0.1627, 0.0004], ["Ga", 0.4958, 0.4982, 0.003], ["Ga", 0.6594, 0.8265, 0.998], ["Ga", 0.4985, 0.9992, 0.9981], ["Ga", 0.6596, 0.3336, 0.9992], ["Ga", 0.8293, 0.6654, 0.9986], ["Ga", 0.8297, 0.1695, 0.0008], ["N", 0.1618, 0.6663, 0.0143], ["N", 0.3276, 0.9944, 0.0123], ["N", 0.1641, 0.1661, 0.0139], ["N", 0.3301, 0.5019, 0.0146], ["N", 0.4989, 0.834, 0.0135], ["N", 0.494, 0.3296, 0.0148], ["N", 0.6643, 0.6653, 0.0139], ["N", 0.8248, 0.9978, 0.0132], ["N", 0.6617, 0.1678, 0.0134], ["N", 0.8284, 0.4978, 0.0132], ["N", 0.9956, 0.8317, 0.0134], ["N", 0.9969, 0.3308, 0.0152], ["Ga", 0.1665, 0.6673, 0.0566], ["Ga", 0.3324, 0.9986, 0.0557], ["Ga", 0.1665, 0.1667, 0.0567], ["Ga", 0.3329, 0.5006, 0.057], ["Ga", 0.5007, 0.8338, 0.0561], ["Ga", 0.4996, 0.3323, 0.0571], ["Ga", 0.6675, 0.6676, 0.0565], ["Ga", 0.8318, 0.9993, 0.0562], ["Ga", 0.6657, 0.1664, 0.0562], ["Ga", 0.8321, 0.4995, 0.0562], ["Ga", 1.0, 0.8325, 0.0561], ["Ga", 0.9995, 0.333, 0.0573], ["N", 0.0, 0.5, 0.0706], ["N", 0.1667, 0.8333, 0.0706], ["N", 0.0, 0.0, 0.0706], ["N", 0.1667, 0.3333, 0.0706], ["N", 0.3333, 0.6667, 0.0706], ["N", 0.3333, 0.1667, 0.0706], ["N", 0.5, 0.5, 0.0706], ["N", 0.6667, 0.8333, 0.0706], ["N", 0.5, 0.0, 0.0706], ["N", 0.6667, 0.3333, 0.0706], ["N", 0.8333, 0.6667, 0.0706], ["N", 0.8333, 0.1667, 0.0706], ["Ga", 0.0, 0.5, 0.1133], ["Ga", 0.1667, 0.8333, 0.1133], ["Ga", 0.0, 0.0, 0.1133], ["Ga", 0.1667, 0.3333, 0.1133], ["Ga", 0.3333, 0.6667, 0.1133], ["Ga", 0.3333, 0.1667, 0.1133], ["Ga", 0.5, 0.5, 0.1133], ["Ga", 0.6667, 0.8333, 0.1133], ["Ga", 0.5, 0.0, 0.1133], ["Ga", 0.6667, 0.3333, 0.1133], ["Ga", 0.8333, 0.6667, 0.1133], ["Ga", 0.8333, 0.1667, 0.1133], ["N", 0.1667, 0.6667, 0.1273], ["N", 0.3333, 1.0, 0.1273], ["N", 0.1667, 0.1667, 0.1273], ["N", 0.3333, 0.5, 0.1273], ["N", 0.5, 0.8333, 0.1273], ["N", 0.5, 0.3333, 0.1273], ["N", 0.6667, 0.6667, 0.1273], ["N", 0.8333, 1.0, 0.1273], ["N", 0.6667, 0.1667, 0.1273], ["N", 0.8333, 0.5, 0.1273], ["N", 0.0, 0.8333, 0.1273], ["N", 1.0, 0.3333, 0.1273], ["Ga", 0.1667, 0.6667, 0.17], ["Ga", 0.3333, 1.0, 0.17], ["Ga", 0.1667, 0.1667, 0.17], ["Ga", 0.3333, 0.5, 0.17], ["Ga", 0.5, 0.8333, 0.17], ["Ga", 0.5, 0.3333, 0.17], ["Ga", 0.6667, 0.6667, 0.17], ["Ga", 0.8333, 1.0, 0.17], ["Ga", 0.6667, 0.1667, 0.17], ["Ga", 0.8333, 0.5, 0.17], ["Ga", 0.0, 0.8333, 0.17], ["Ga", 1.0, 0.3333, 0.17], ["N", 0.0, 0.5, 0.184], ["N", 0.1667, 0.8333, 0.184], ["N", 0.0, 0.0, 0.184], ["N", 0.1667, 0.3333, 0.184], ["N", 0.3333, 0.6667, 0.184], ["N", 0.3333, 0.1667, 0.184], ["N", 0.5, 0.5, 0.184], ["N", 0.6667, 0.8333, 0.184], ["N", 0.5, 0.0, 0.184], ["N", 0.6667, 0.3333, 0.184], ["N", 0.8333, 0.6667, 0.184], ["N", 0.8333, 0.1667, 0.184], ["Ga", 0.0, 0.5, 0.2267], ["Ga", 0.1667, 0.8333, 0.2267], ["Ga", 0.0, 0.0, 0.2267], ["Ga", 0.1667, 0.3333, 0.2267], ["Ga", 0.3333, 0.6667, 0.2267], ["Ga", 0.3333, 0.1667, 0.2267], ["Ga", 0.5, 0.5, 0.2267], ["Ga", 0.6667, 0.8333, 0.2267], ["Ga", 0.5, 0.0, 0.2267], ["Ga", 0.6667, 0.3333, 0.2267], ["Ga", 0.8333, 0.6667, 0.2267], ["Ga", 0.8333, 0.1667, 0.2267], ["N", 0.1667, 0.6667, 0.2406], ["N", 0.3333, 1.0, 0.2406], ["N", 0.1667, 0.1667, 0.2406], ["N", 0.3333, 0.5, 0.2406], ["N", 0.5, 0.8333, 0.2406], ["N", 0.5, 0.3333, 0.2406], ["N", 0.6667, 0.6667, 0.2406], ["N", 0.8333, 1.0, 0.2406], ["N", 0.6667, 0.1667, 0.2406], ["N", 0.8333, 0.5, 0.2406], ["N", 0.0, 0.8333, 0.2406], ["N", 1.0, 0.3333, 0.2406], ["H", 0.3333, 1.0, 0.2629], ["H", 0.1667, 0.1667, 0.2629], ["H", 0.3333, 0.5, 0.2629], ["H", 0.5, 0.8333, 0.2629], ["H", 0.6667, 0.6667, 0.2629], ["H", 0.6667, 0.1667, 0.2629], ["H", 0.8333, 0.5, 0.2629], ["H", 0.0, 0.8333, 0.2629], ["H", 1.0, 0.3333, 0.2629], ["O", 0.2074, 0.9887, 0.8982], ["O", 0.4665, 0.0186, 0.899], ["O", 0.481, 0.5566, 0.7135], ["Y", 0.2674, 0.8226, 0.8035], ["Nb", 0.3605, 0.0789, 0.8754], ["Y", 0.5537, 0.9152, 0.8703], ["O", 0.345, 0.2307, 0.86], ["O", 0.3479, 0.965, 0.8448], ["Y", 0.0759, 0.2084, 0.7539], ["O", 0.0351, 0.5371, 0.6554], ["O", 0.6902, 0.089, 0.8413], ["O", 0.8715, 0.3582, 0.9117], ["Y", 0.4763, 0.9312, 0.7335], ["Nb", 0.5387, 0.6609, 0.8201], ["O", 0.7583, 0.7058, 0.7547], ["O", 0.726, 0.8307, 0.8185], ["O", 0.6599, 0.3064, 0.6542], ["Y", 0.7946, 0.2598, 0.7416], ["O", 0.8913, 0.5491, 0.7872], ["O", 0.3293, 0.1718, 0.9589], ["O", 0.5313, 0.5219, 0.9087], ["O", 0.1272, 0.6534, 0.8323], ["O", 0.484, 0.4851, 0.9623], ["O", 0.3673, 0.6894, 0.6535], ["Y", 0.3104, 0.5345, 0.7465], ["O", 0.402, 0.4993, 0.8454], ["O", 0.9485, 0.0853, 0.8478], ["Nb", 0.0193, 0.3488, 0.9344], ["Nb", 0.9726, 0.8429, 0.678], ["Y", 0.0363, 0.6124, 0.7453], ["O", 0.5227, 0.5185, 0.6514], ["O", 0.6156, 0.1382, 0.7076], ["O", 0.6208, 0.2965, 0.7611], ["Y", 0.7217, 0.697, 0.9236], ["O", 0.9983, 0.1895, 0.9134], ["O", 0.9853, 0.0103, 0.9613], ["Y", 0.3577, 0.5487, 0.9319], ["Y", 0.566, 0.7066, 0.6757], ["Y", 0.2217, 0.7332, 0.6766], ["O", 0.9509, 0.8184, 0.8423], ["O", 0.6211, 0.328, 0.9587], ["O", 0.3024, 0.3078, 0.917], ["Y", 0.3279, 0.8437, 0.9319], ["Y", 0.7721, 0.0432, 0.8018], ["Nb", 0.4758, 0.1504, 0.6807], ["O", 0.5033, 0.3053, 0.7035], ["O", 0.8765, 0.1341, 0.7158], ["O", 0.0894, 0.812, 0.7734], ["O", 0.8259, 0.6557, 0.9585], ["O", 0.0329, 0.4094, 0.7489], ["O", 0.358, 0.1829, 0.6544], ["O", 0.1417, 0.805, 0.9569], ["O", 0.5278, 0.2725, 0.9019], ["Y", 0.3684, 0.3743, 0.682], ["Y", 0.699, 0.0503, 0.675], ["O", 0.9208, 0.0025, 0.7736], ["O", 0.6024, 0.8734, 0.7067], ["Y", 0.8109, 0.0084, 0.937], ["O", 0.8567, 0.6756, 0.6519], ["O", 0.4792, 0.6354, 0.7833], ["O", 0.6746, 0.7925, 0.8742], ["O", 0.684, 0.8836, 0.6479], ["Y", 0.2367, 0.6064, 0.8676], ["Y", 0.2083, 0.2923, 0.8347], ["O", 0.0464, 0.753, 0.7055], ["Y", 0.5529, 0.4416, 0.8673], ["Y", 0.8774, 0.757, 0.7932], ["Y", 0.632, 0.4982, 0.7361], ["Y", 0.8364, 0.4871, 0.6732], ["O", 0.2276, 0.1362, 0.764], ["O", 0.2208, 0.6423, 0.7775], ["O", 0.8325, 0.1902, 0.9596], ["O", 0.6605, 0.9988, 0.761], ["Y", 0.718, 0.3659, 0.8076], ["Y", 0.0525, 0.4581, 0.802], ["O", 0.9131, 0.9149, 0.9026], ["O", 0.2814, 0.7036, 0.7213], ["O", 0.8262, 0.4046, 0.8485], ["O", 0.7233, 0.0641, 0.9003], ["Y", 0.9487, 0.6272, 0.8603], ["O", 0.8272, 0.4675, 0.7202], ["O", 0.1403, 0.8507, 0.6525], ["O", 0.7928, 0.7768, 0.6947], ["O", 0.4001, 0.7309, 0.9006], ["O", 0.174, 0.347, 0.7916], ["O", 0.09, 0.3875, 0.8479], ["O", 0.1089, 0.6797, 0.8937], ["O", 0.9952, 0.9924, 0.652], ["Y", 0.9659, 0.6148, 0.9318], ["O", 0.5071, 0.0064, 0.9578], ["O", 0.4774, 0.2507, 0.812], ["O", 0.159, 0.4709, 0.9088], ["O", 0.0384, 0.999, 0.7089], ["O", 0.6634, 0.8111, 0.9571], ["Nb", 0.427, 0.2195, 0.7738], ["O", 0.1604, 0.3533, 0.9611], ["Y", 0.7838, 0.9026, 0.7345], ["Y", 0.0356, 0.1807, 0.6805], ["Nb", 0.8631, 0.9007, 0.8626], ["O", 0.1963, 0.3286, 0.6518], ["O", 0.6609, 0.5639, 0.8259], ["Y", 0.8697, 0.2409, 0.8686], ["O", 0.3329, 0.6856, 0.9607], ["O", 0.3396, 0.9883, 0.7025], ["O", 0.8091, 0.6009, 0.8959], ["O", 0.1987, 0.3227, 0.7152], ["O", 0.0003, 0.4818, 0.9616], ["O", 0.3782, 0.0104, 0.7665], ["O", 0.4367, 0.755, 0.8339], ["Nb", 0.4638, 0.337, 0.9366], ["Y", 0.6483, 0.184, 0.9283], ["O", 0.841, 0.2649, 0.7911], ["Y", 0.1777, 0.9568, 0.7373], ["Y", 0.1347, 0.0979, 0.9278], ["O", 0.5034, 0.0231, 0.653], ["O", 0.8824, 0.1954, 0.6517], ["O", 0.4431, 0.3896, 0.7623]]}, "structure_after_r2scan": {"lattice_angstrom": [[9.567, 5.524, 0.0], [-9.567, 5.524, 0.0], [0.0, 0.0, 45.83]], "sites_fractional": [["Ga", 0.0085, 0.5048, 0.6147], ["Ga", 0.1632, 0.8376, 0.6129], ["Ga", 0.0005, 0.9999, 0.6112], ["Ga", 0.173, 0.3361, 0.6131], ["Ga", 0.341, 0.6694, 0.6135], ["Ga", 0.3346, 0.1679, 0.6131], ["Ga", 0.5044, 0.5016, 0.612], ["Ga", 0.6724, 0.8413, 0.6097], ["Ga", 0.5003, 0.9998, 0.612], ["Ga", 0.6632, 0.3253, 0.6135], ["Ga", 0.8352, 0.6677, 0.6113], ["Ga", 0.844, 0.173, 0.6121], ["N", 0.172, 0.6724, 0.5999], ["N", 0.3336, 0.0014, 0.599], ["N", 0.1691, 0.1665, 0.5986], ["N", 0.3375, 0.5025, 0.5984], ["N", 0.5012, 0.836, 0.5975], ["N", 0.5018, 0.3325, 0.5986], ["N", 0.6702, 0.67, 0.598], ["N", 0.8404, 0.0067, 0.5969], ["N", 0.6708, 0.1649, 0.5987], ["N", 0.8342, 0.4965, 0.6003], ["N", 0.9991, 0.8339, 0.5972], ["N", 0.0086, 0.3411, 0.5988], ["Ga", 0.1675, 0.6674, 0.5566], ["Ga", 0.3332, 0.0002, 0.556], ["Ga", 0.1673, 0.1669, 0.5559], ["Ga", 0.3336, 0.5005, 0.5559], ["Ga", 0.4993, 0.8334, 0.5554], ["Ga", 0.5002, 0.3331, 0.5559], ["Ga", 0.667, 0.6668, 0.5555], ["Ga", 0.8346, 0.0014, 0.555], ["Ga", 0.6674, 0.1664, 0.5559], ["Ga", 0.8336, 0.4988, 0.5566], ["Ga", 1.0, 0.8335, 0.5551], ["Ga", 0.0016, 0.3349, 0.5561], ["N", 0.0, 0.5, 0.5416], ["N", 0.1667, 0.8333, 0.5416], ["N", 0.0, 0.0, 0.5416], ["N", 0.1667, 0.3333, 0.5416], ["N", 0.3333, 0.6667, 0.5416], ["N", 0.3333, 0.1667, 0.5416], ["N", 0.5, 0.5, 0.5416], ["N", 0.6667, 0.8333, 0.5416], ["N", 0.5, 0.0, 0.5416], ["N", 0.6667, 0.3333, 0.5416], ["N", 0.8333, 0.6667, 0.5416], ["N", 0.8333, 0.1667, 0.5416], ["Ga", 0.0, 0.5, 0.4989], ["Ga", 0.1667, 0.8333, 0.4989], ["Ga", 0.0, 0.0, 0.4989], ["Ga", 0.1667, 0.3333, 0.4989], ["Ga", 0.3333, 0.6667, 0.4989], ["Ga", 0.3333, 0.1667, 0.4989], ["Ga", 0.5, 0.5, 0.4989], ["Ga", 0.6667, 0.8333, 0.4989], ["Ga", 0.5, 0.0, 0.4989], ["Ga", 0.6667, 0.3333, 0.4989], ["Ga", 0.8333, 0.6667, 0.4989], ["Ga", 0.8333, 0.1667, 0.4989], ["N", 0.1667, 0.6667, 0.4849], ["N", 0.3333, 1.0, 0.4849], ["N", 0.1667, 0.1667, 0.4849], ["N", 0.3333, 0.5, 0.4849], ["N", 0.5, 0.8333, 0.4849], ["N", 0.5, 0.3333, 0.4849], ["N", 0.6667, 0.6667, 0.4849], ["N", 0.8333, 1.0, 0.4849], ["N", 0.6667, 0.1667, 0.4849], ["N", 0.8333, 0.5, 0.4849], ["N", 0.0, 0.8333, 0.4849], ["N", 1.0, 0.3333, 0.4849], ["Ga", 0.1667, 0.6667, 0.4422], ["Ga", 0.3333, 1.0, 0.4422], ["Ga", 0.1667, 0.1667, 0.4422], ["Ga", 0.3333, 0.5, 0.4422], ["Ga", 0.5, 0.8333, 0.4422], ["Ga", 0.5, 0.3333, 0.4422], ["Ga", 0.6667, 0.6667, 0.4422], ["Ga", 0.8333, 1.0, 0.4422], ["Ga", 0.6667, 0.1667, 0.4422], ["Ga", 0.8333, 0.5, 0.4422], ["Ga", 0.0, 0.8333, 0.4422], ["Ga", 1.0, 0.3333, 0.4422], ["N", 0.0, 0.5, 0.4282], ["N", 0.1667, 0.8333, 0.4282], ["N", 0.0, 0.0, 0.4282], ["N", 0.1667, 0.3333, 0.4282], ["N", 0.3333, 0.6667, 0.4282], ["N", 0.3333, 0.1667, 0.4282], ["N", 0.5, 0.5, 0.4282], ["N", 0.6667, 0.8333, 0.4282], ["N", 0.5, 0.0, 0.4282], ["N", 0.6667, 0.3333, 0.4282], ["N", 0.8333, 0.6667, 0.4282], ["N", 0.8333, 0.1667, 0.4282], ["Ga", 0.0, 0.5, 0.3855], ["Ga", 0.1667, 0.8333, 0.3855], ["Ga", 0.0, 0.0, 0.3855], ["Ga", 0.1667, 0.3333, 0.3855], ["Ga", 0.3333, 0.6667, 0.3855], ["Ga", 0.3333, 0.1667, 0.3855], ["Ga", 0.5, 0.5, 0.3855], ["Ga", 0.6667, 0.8333, 0.3855], ["Ga", 0.5, 0.0, 0.3855], ["Ga", 0.6667, 0.3333, 0.3855], ["Ga", 0.8333, 0.6667, 0.3855], ["Ga", 0.8333, 0.1667, 0.3855], ["N", 0.1667, 0.6667, 0.3716], ["N", 0.3333, 1.0, 0.3716], ["N", 0.1667, 0.1667, 0.3716], ["N", 0.3333, 0.5, 0.3716], ["N", 0.5, 0.8333, 0.3716], ["N", 0.5, 0.3333, 0.3716], ["N", 0.6667, 0.6667, 0.3716], ["N", 0.8333, 1.0, 0.3716], ["N", 0.6667, 0.1667, 0.3716], ["N", 0.8333, 0.5, 0.3716], ["N", 0.0, 0.8333, 0.3716], ["N", 1.0, 0.3333, 0.3716], ["H", 0.3333, 1.0, 0.3493], ["H", 0.1667, 0.1667, 0.3493], ["H", 0.3333, 0.5, 0.3493], ["H", 0.5, 0.8333, 0.3493], ["H", 0.6667, 0.6667, 0.3493], ["H", 0.6667, 0.1667, 0.3493], ["H", 0.8333, 0.5, 0.3493], ["H", 0.0, 0.8333, 0.3493], ["H", 1.0, 0.3333, 0.3493], ["Ga", 0.9985, 0.4965, 0.0016], ["Ga", 0.161, 0.8293, 0.998], ["Ga", 0.996, 0.9989, 0.0007], ["Ga", 0.1648, 0.3336, 0.001], ["Ga", 0.3298, 0.6684, 0.9999], ["Ga", 0.3304, 0.1639, 0.0002], ["Ga", 0.4977, 0.4986, 0.0021], ["Ga", 0.6609, 0.8266, 0.998], ["Ga", 0.499, 0.9989, 0.9977], ["Ga", 0.6609, 0.3333, 0.9987], ["Ga", 0.831, 0.6661, 0.9995], ["Ga", 0.8305, 0.1686, 0.0005], ["N", 0.1629, 0.6658, 0.0143], ["N", 0.3303, 0.9965, 0.0125], ["N", 0.1654, 0.1664, 0.0139], ["N", 0.3316, 0.5015, 0.0141], ["N", 0.4996, 0.8338, 0.0132], ["N", 0.496, 0.3307, 0.0144], ["N", 0.6649, 0.6652, 0.0141], ["N", 0.8264, 0.9979, 0.0132], ["N", 0.6627, 0.1677, 0.013], ["N", 0.8293, 0.497, 0.0133], ["N", 0.9978, 0.8326, 0.0137], ["N", 0.9974, 0.3302, 0.0151], ["Ga", 0.1666, 0.6672, 0.0566], ["Ga", 0.3329, 0.9989, 0.0557], ["Ga", 0.1667, 0.1667, 0.0566], ["Ga", 0.333, 0.5007, 0.0567], ["Ga", 0.5006, 0.8339, 0.0559], ["Ga", 0.4998, 0.3327, 0.0568], ["Ga", 0.6671, 0.6674, 0.0566], ["Ga", 0.8318, 0.9993, 0.0561], ["Ga", 0.6657, 0.1667, 0.056], ["Ga", 0.8323, 0.4994, 0.0562], ["Ga", 0.0002, 0.833, 0.0562], ["Ga", 0.9996, 0.3327, 0.0572], ["N", 0.0, 0.5, 0.0706], ["N", 0.1667, 0.8333, 0.0706], ["N", 0.0, 0.0, 0.0706], ["N", 0.1667, 0.3333, 0.0706], ["N", 0.3333, 0.6667, 0.0706], ["N", 0.3333, 0.1667, 0.0706], ["N", 0.5, 0.5, 0.0706], ["N", 0.6667, 0.8333, 0.0706], ["N", 0.5, 0.0, 0.0706], ["N", 0.6667, 0.3333, 0.0706], ["N", 0.8333, 0.6667, 0.0706], ["N", 0.8333, 0.1667, 0.0706], ["Ga", 0.0, 0.5, 0.1133], ["Ga", 0.1667, 0.8333, 0.1133], ["Ga", 0.0, 0.0, 0.1133], ["Ga", 0.1667, 0.3333, 0.1133], ["Ga", 0.3333, 0.6667, 0.1133], ["Ga", 0.3333, 0.1667, 0.1133], ["Ga", 0.5, 0.5, 0.1133], ["Ga", 0.6667, 0.8333, 0.1133], ["Ga", 0.5, 0.0, 0.1133], ["Ga", 0.6667, 0.3333, 0.1133], ["Ga", 0.8333, 0.6667, 0.1133], ["Ga", 0.8333, 0.1667, 0.1133], ["N", 0.1667, 0.6667, 0.1273], ["N", 0.3333, 1.0, 0.1273], ["N", 0.1667, 0.1667, 0.1273], ["N", 0.3333, 0.5, 0.1273], ["N", 0.5, 0.8333, 0.1273], ["N", 0.5, 0.3333, 0.1273], ["N", 0.6667, 0.6667, 0.1273], ["N", 0.8333, 1.0, 0.1273], ["N", 0.6667, 0.1667, 0.1273], ["N", 0.8333, 0.5, 0.1273], ["N", 0.0, 0.8333, 0.1273], ["N", 1.0, 0.3333, 0.1273], ["Ga", 0.1667, 0.6667, 0.17], ["Ga", 0.3333, 1.0, 0.17], ["Ga", 0.1667, 0.1667, 0.17], ["Ga", 0.3333, 0.5, 0.17], ["Ga", 0.5, 0.8333, 0.17], ["Ga", 0.5, 0.3333, 0.17], ["Ga", 0.6667, 0.6667, 0.17], ["Ga", 0.8333, 1.0, 0.17], ["Ga", 0.6667, 0.1667, 0.17], ["Ga", 0.8333, 0.5, 0.17], ["Ga", 0.0, 0.8333, 0.17], ["Ga", 1.0, 0.3333, 0.17], ["N", 0.0, 0.5, 0.184], ["N", 0.1667, 0.8333, 0.184], ["N", 0.0, 0.0, 0.184], ["N", 0.1667, 0.3333, 0.184], ["N", 0.3333, 0.6667, 0.184], ["N", 0.3333, 0.1667, 0.184], ["N", 0.5, 0.5, 0.184], ["N", 0.6667, 0.8333, 0.184], ["N", 0.5, 0.0, 0.184], ["N", 0.6667, 0.3333, 0.184], ["N", 0.8333, 0.6667, 0.184], ["N", 0.8333, 0.1667, 0.184], ["Ga", 0.0, 0.5, 0.2267], ["Ga", 0.1667, 0.8333, 0.2267], ["Ga", 0.0, 0.0, 0.2267], ["Ga", 0.1667, 0.3333, 0.2267], ["Ga", 0.3333, 0.6667, 0.2267], ["Ga", 0.3333, 0.1667, 0.2267], ["Ga", 0.5, 0.5, 0.2267], ["Ga", 0.6667, 0.8333, 0.2267], ["Ga", 0.5, 0.0, 0.2267], ["Ga", 0.6667, 0.3333, 0.2267], ["Ga", 0.8333, 0.6667, 0.2267], ["Ga", 0.8333, 0.1667, 0.2267], ["N", 0.1667, 0.6667, 0.2406], ["N", 0.3333, 1.0, 0.2406], ["N", 0.1667, 0.1667, 0.2406], ["N", 0.3333, 0.5, 0.2406], ["N", 0.5, 0.8333, 0.2406], ["N", 0.5, 0.3333, 0.2406], ["N", 0.6667, 0.6667, 0.2406], ["N", 0.8333, 1.0, 0.2406], ["N", 0.6667, 0.1667, 0.2406], ["N", 0.8333, 0.5, 0.2406], ["N", 0.0, 0.8333, 0.2406], ["N", 1.0, 0.3333, 0.2406], ["H", 0.3333, 1.0, 0.2629], ["H", 0.1667, 0.1667, 0.2629], ["H", 0.3333, 0.5, 0.2629], ["H", 0.5, 0.8333, 0.2629], ["H", 0.6667, 0.6667, 0.2629], ["H", 0.6667, 0.1667, 0.2629], ["H", 0.8333, 0.5, 0.2629], ["H", 0.0, 0.8333, 0.2629], ["H", 1.0, 0.3333, 0.2629], ["O", 0.207, 0.9746, 0.9011], ["O", 0.4657, 0.0108, 0.8976], ["O", 0.4714, 0.541, 0.7143], ["Y", 0.2533, 0.8062, 0.8035], ["Nb", 0.3485, 0.0634, 0.8754], ["Y", 0.5516, 0.9074, 0.8696], ["O", 0.3119, 0.206, 0.861], ["O", 0.3265, 0.9462, 0.8451], ["Y", 0.0633, 0.1933, 0.7539], ["O", 0.0213, 0.527, 0.6557], ["O", 0.6812, 0.0923, 0.8395], ["O", 0.8682, 0.3471, 0.9109], ["Y", 0.4642, 0.9172, 0.7338], ["Nb", 0.5246, 0.6453, 0.8192], ["O", 0.7461, 0.6851, 0.7556], ["O", 0.7126, 0.8118, 0.8186], ["O", 0.6542, 0.3011, 0.6543], ["Y", 0.785, 0.2452, 0.7413], ["O", 0.87, 0.5154, 0.7881], ["O", 0.3317, 0.1754, 0.9589], ["O", 0.5353, 0.5129, 0.9073], ["O", 0.1207, 0.6375, 0.8329], ["O", 0.4932, 0.489, 0.9612], ["O", 0.3594, 0.6812, 0.6537], ["Y", 0.2918, 0.52, 0.7462], ["O", 0.3791, 0.4845, 0.845], ["O", 0.937, 0.068, 0.8464], ["Nb", 0.0168, 0.3451, 0.9341], ["Nb", 0.9668, 0.8358, 0.6785], ["Y", 0.0197, 0.5948, 0.7455], ["O", 0.5147, 0.5077, 0.6517], ["O", 0.6053, 0.1235, 0.7077], ["O", 0.6039, 0.263, 0.7633], ["Y", 0.7201, 0.6882, 0.9244], ["O", 0.9981, 0.1853, 0.913], ["O", 0.9885, 0.0088, 0.9611], ["Y", 0.3586, 0.5439, 0.9313], ["Y", 0.5561, 0.694, 0.6763], ["Y", 0.2082, 0.7172, 0.6767], ["O", 0.9374, 0.7934, 0.8427], ["O", 0.6225, 0.324, 0.9579], ["O", 0.3041, 0.3091, 0.9171], ["Y", 0.3285, 0.8378, 0.9306], ["Y", 0.7622, 0.0222, 0.8017], ["Nb", 0.4656, 0.137, 0.681], ["O", 0.4967, 0.2939, 0.7038], ["O", 0.8646, 0.1168, 0.7159], ["O", 0.0695, 0.7878, 0.7744], ["O", 0.83, 0.657, 0.9597], ["O", 0.0225, 0.3961, 0.7474], ["O", 0.3511, 0.1731, 0.6544], ["O", 0.1505, 0.8102, 0.9578], ["O", 0.5182, 0.2604, 0.9004], ["Y", 0.3602, 0.3624, 0.6824], ["Y", 0.6908, 0.0367, 0.6755], ["O", 0.9095, 0.9913, 0.773], ["O", 0.5897, 0.8591, 0.7071], ["Y", 0.8133, 0.0036, 0.9363], ["O", 0.85, 0.6706, 0.6519], ["O", 0.4652, 0.6207, 0.7824], ["O", 0.6731, 0.7852, 0.8752], ["O", 0.6766, 0.8702, 0.6485], ["Y", 0.2381, 0.5941, 0.867], ["Y", 0.1849, 0.2689, 0.8332], ["O", 0.0336, 0.7375, 0.7057], ["Y", 0.5175, 0.4155, 0.8648], ["Y", 0.8549, 0.7148, 0.7949], ["Y", 0.617, 0.4766, 0.7376], ["Y", 0.8238, 0.4816, 0.6741], ["O", 0.2159, 0.1191, 0.7669], ["O", 0.2045, 0.6254, 0.7774], ["O", 0.8309, 0.1835, 0.9593], ["O", 0.6438, 0.9744, 0.7619], ["Y", 0.7063, 0.3141, 0.8105], ["Y", 0.0412, 0.4453, 0.8025], ["O", 0.9154, 0.9119, 0.902], ["O", 0.2701, 0.6924, 0.7216], ["O", 0.8309, 0.3948, 0.8487], ["O", 0.7204, 0.0544, 0.8997], ["Y", 0.9503, 0.6138, 0.8627], ["O", 0.811, 0.4502, 0.7211], ["O", 0.1344, 0.8417, 0.653], ["O", 0.7865, 0.7681, 0.6951], ["O", 0.4033, 0.7239, 0.8998], ["O", 0.1628, 0.3364, 0.7907], ["O", 0.0803, 0.3722, 0.8479], ["O", 0.1191, 0.6761, 0.8948], ["O", 0.9902, 0.9852, 0.6522], ["Y", 0.9789, 0.6272, 0.9337], ["O", 0.5055, 0.003, 0.9574], ["O", 0.4716, 0.234, 0.8157], ["O", 0.1591, 0.4648, 0.9088], ["O", 0.0353, 0.9891, 0.7091], ["O", 0.6651, 0.8097, 0.9573], ["Nb", 0.4156, 0.1994, 0.7771], ["O", 0.158, 0.3477, 0.9609], ["Y", 0.768, 0.8829, 0.7356], ["Y", 0.0272, 0.1711, 0.6808], ["Nb", 0.8582, 0.8853, 0.8627], ["O", 0.1884, 0.3222, 0.6524], ["O", 0.6365, 0.5473, 0.8264], ["Y", 0.868, 0.2297, 0.8689], ["O", 0.331, 0.6795, 0.9602], ["O", 0.3287, 0.9807, 0.7035], ["O", 0.8297, 0.6117, 0.8993], ["O", 0.1899, 0.3087, 0.7156], ["O", 0.9979, 0.4776, 0.9615], ["O", 0.3613, 0.9895, 0.768], ["O", 0.4303, 0.7459, 0.8338], ["Nb", 0.4681, 0.3356, 0.9357], ["Y", 0.6456, 0.1759, 0.9275], ["O", 0.8406, 0.2421, 0.7897], ["Y", 0.1637, 0.9405, 0.7393], ["Y", 0.1376, 0.0986, 0.9275], ["O", 0.4978, 0.0151, 0.6531], ["O", 0.8733, 0.1841, 0.652], ["O", 0.4348, 0.3679, 0.765]]}, "definitions": "The barrier for holes is the channel's valence edge less the insulator's, and that for electrons is the insulator's conduction edge less the channel's. By our own rule, the glass's valence edge passes over one filled level for every 20 anions, which in oxides usually puts it 0.2 to 0.7 eV under the highest, and with nitrogen can put it further. Its conduction edge passes over up to as many empty levels that are spread over fewer than ten atoms.", "run_times": ["r²SCAN and HSE06 on the channel's crystal (4 atoms): 11 s on 16 vCPUs (Intel Xeon).", "melt, quench and vibrations of the glass with PET-MAD, 6 runs (97 atoms): 916 to 1,839 s each on 4 vCPUs (AMD EPYC, Intel Xeon).", "r²SCAN relaxation of the glass in the DFT code, 6 runs (97 atoms): 87 to 740 s each on 16 vCPUs (AMD EPYC, Intel Xeon).", "levels of the glass in the DFT code, once with HSE06 and twice with dielectric-dependent PBE0, 6 runs (97 atoms): 154 to 542 s each on 16 vCPUs (AMD EPYC, Intel Xeon).", "melt and quench of the insulator on the channel with PET-MAD, 10 runs (285 atoms): 639 to 1,618 s each on 16 vCPUs (AMD EPYC, Intel Xeon).", "r²SCAN relaxation of the stack in the DFT code, 10 runs (375 atoms): 324 to 1,164 s each on 16 vCPUs (AMD EPYC, Intel Xeon)."]}